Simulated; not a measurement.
{"formula": "Ba3WN4", "space_group": "Pnma", "property": "spin–orbit splittings at the band edges", "method": {"name": "r²SCAN with spin–orbit coupling", "program": "dft", "known_error": "In our tests on 11 semiconductors with no atom heavier than tellurium, r²SCAN's split-off energies were typically 5% under the measured ones (in Carrier and Wei, arXiv:cond-mat/0403409), while its gaps are usually too narrow, and its spin splittings have had only one test against measurement (Sakano et al., arXiv:1205.3005)."}, "notes": ["The bands, and so the gap, were made self-consistent with spin–orbit coupling, with no atom moved.", "The crystal has an inversion, which with time reversal keeps every level twofold, so no band's spins are split.", "Coordinates of k are in the reciprocal axes of the conventional cell.", "The remaining notes are on the crystal's structure and ground state.", "The gap in r²SCAN is typically 20 to 30% too narrow, by our tests."], "values": {"r²SCAN_gap_without_the_coupling_eV": 2.47, "r²SCAN_gap_with_the_coupling_eV": 2.47, "valence_top_at": "near k = (0.25, 0, 0)", "conduction_bottom_at": "Γ", "valence_spin_splitting_meV": 0, "valence_spin_splitting_coefficient_α_eV_Å": 0, "conduction_spin_splitting_meV": 0, "conduction_spin_splitting_coefficient_α_eV_Å": 0}, "structure": {"cell": {"a": 8.135, "b": 9.12, "c": 8.574}, "sites": [["Ba", "4c", 0.1744, 0.25, 0.0331], ["Ba", "8d", 0.0403, 0.5296, 0.2748], ["W", "4c", 0.2218, 0.25, 0.5136], ["N", "4c", 0.0055, 0.25, 0.4382], ["N", "4c", 0.2147, 0.25, 0.7337], ["N", "8d", 0.1735, 0.5766, 0.9532]], "relaxed_in": "r²SCAN", "starting_structure": "a calculated one from the Alexandria database"}, "ground_state": {"method": "r²SCAN", "program": "dft", "energy_above_hull_meV_per_atom": 28, "magnetic_order": "none"}, "notes_on_the_results": {"notes": ["Without the coupling, neither edge is a threefold level that lies clear of the other bands, so no split-off energy is given.", "The remaining notes are on the crystal's structure and ground state.", "The crystal lies 28 meV per atom above another structure of this formula, one from the Materials Project in space group Pbca."]}, "run_times": {"this_property": ["r²SCAN+SOC single point with band energies (32 atoms, 3×3×3 k-mesh, with a search for the band edges over many further k-points): 31 s on 16 vCPUs (AMD EPYC)."]}}